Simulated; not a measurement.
{"formula": "TiZn2", "space_group": "P6_3/mmc", "property": "Bader charges", "method": {"name": "r²SCAN, with Bader's analysis of the density", "program": "our DFT code", "known_error": "In our tests on over 100 crystals, our DFT code's and VASP's mean charges of an element differed by 0.01 e in the median, and by about 0.3 e at most, in perchlorates, where our DFT code's match a calculation with all the electrons."}, "notes": ["A Bader charge is not an oxidation state: in a salt it's usually smaller, and in an alloy it also counts how the atoms share the space.", "Our own script averages the atoms' charges, and gives any maximum of the density on a bond between two like atoms of a non-metal or metalloid to those atoms.", "Electrons between the atoms, as in an electride, count as an atom's unless the density has a maximum there.", "The remaining notes are on the crystal's structure and ground state.", "r²SCAN can give a metal moments that are too large, or that the real one lacks, and can choose the wrong order."], "values": {"mean_charges_e": {"Ti": 1.11, "Zn": -0.56}, "mean_basin_volumes_Å3": {"Ti": 12.8, "Zn": 15.8}}, "structure": {"cell": {"a": 5.021, "c": 8.109}, "sites": [["Ti", "4f", "1/3", "2/3", 0.0653], ["Zn", "2a", 0, 0, 0], ["Zn", "6h", 0.8287, 0.6574, 0.25]], "relaxed_in": "r²SCAN", "starting_structure": "a measured one from the Crystallography Open Database"}, "ground_state": {"method": "r²SCAN", "program": "our DFT code", "energy_above_hull_meV_per_atom": 0, "magnetic_order": "ferromagnetic"}, "run_times": {"this_property": ["Our DFT code, r²SCAN single point with Bader charges (12 atoms, 600 k-points, spin-polarised): 35 s on 16 vCPUs (AMD EPYC)."]}}